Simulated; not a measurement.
{"fragment": "Br", "formula": "Br", "covered_by": "I*, 4 in the cell, or 2.9 a nm²", "face": "Al₃Ta(110)", "about": "Part of a network of reactions for the thermal atomic layer deposition of Al3Ta on itself. The slab was cut from the crystal at rev-vdW-DF2's lattice (a = 3.846, c = 8.550 Å), and is 8.1 Å thick, with its lowest 57% of atoms held and Al outermost. In rev-vdW-DF2 it had the lowest surface energy of 23 endings of 9 low-index faces that aren't polar, each in its smallest cell, at chemical potentials midway between those of the film's equilibria with its two neighbouring solids. In rev-vdW-DF2's tests of this slab with Cl, CO and an adatom, a finer k-mesh than the energies' moved an energy of adsorption by up to 0.01 eV (0.7%), a wider cell (where the site was the same) by 0.01 eV (0.6%), and more held layers by 0.04 eV (2.3%), where the percentages are of those energies' mean size.", "method": "Plane-wave PAW DFT in our DFT code. rev-vdW-DF2 made the structures and vibrations, from starts that learned potentials proposed, and r²SCAN+rVV10, optB88-vdW and RPBE are single points on those structures. optB88-vdW is close kin to rev-vdW-DF2, so their agreement shows little. RPBE has no dispersion, so it binds large fragments too weakly, to the slab and to each other. A star marks what is adsorbed. Energies are electronic, with no zero-point energy unless they say so. PET-MAD ran with D3 dispersion. The slab is Al66Ta18, with its lowest 48 atoms held, in a cell of 1.40 nm² by 25 Å, with a dipole correction. Its k-mesh is 2×2 shifted for structures and 3×3 for energies, which are extrapolated from a Gaussian smearing of 0.2 eV. Each energy had a search for lower electronic states. rev-vdW-DF2's also tested for a magnet, and the other methods have spin only where it found one. In a bond or a structure the slab's atoms are marked (s) and the layer's (l), and z is from the slab's highest atom under the layer alone. Atoms count as bonded within 1.22 times the sum of their covalent radii plus 0.1 Å, and hollows of different stacking aren't told apart. Wavenumbers are with the slab held still, so by the reduced mass the stretch of a bond to one of its atoms is too low, by up to about half where that atom is much the lighter. The layer is held still too, so the stretch of a heavy atom's bond to one of its light atoms can be several times too low. The layer's copies are spectators, and whatever the equation names is added to them. Every structure has that same count, which stay whole on the slab but are arranged anew, and its energy is taken against the layer alone, as its own search arranged it, which needn't be the lowest way. What is added can squeeze the spectators into the rest of a small cell, which can cost more than on a wide face at this coverage. Only a metal atom that is added, bare or in a complex, may bond to spectators, and not if one of its ligands is their like. Any other bond to one counts as another species, and so as another step. Whether such a layer would form, or last at a process's temperature, isn't tested here.", "the_layer_alone_in_rev-vdW-DF2": {"copies_by_their_bonds": {"I to 2 Al": 4}}, "known_errors": ["Against 9 binding energies of H, O and small molecules on Ru, Rh and Ir, derived from measurements, the mean absolute error was 0.33 eV (29% of the mean size) in rev-vdW-DF2, 0.49 (43%) in r²SCAN+rVV10, 0.33 (29%) in optB88-vdW and 0.29 (25%) in RPBE. In rev-vdW-DF2, all of them were too strong. RPBE's error is mostly that of NH₃ and two alkanes, which it binds too weakly or not at all. In rev-vdW-DF2, 7 differences between them of over 0.2 eV (0.61 on average) were 25% off, and 100% had the right sign. So rev-vdW-DF2 missed our pass mark (0.2 eV and 25%, with differences under 50% off and 85% right in sign). Trends between faces are barely tested. No measured case had a halogen, a precursor or a large ligand, or was on Mo or a compound.", "That check is of clean faces. Among spectators only two values were checked, water's binding among O on Ru and CO's barrier to burning among O on Rh (with 0.44 of a layer, against the measured 0.5), and the mean absolute error was 0.18 eV (20% of the mean size) in rev-vdW-DF2, 0.33 (37%) in r²SCAN+rVV10, 0.18 (21%) in optB88-vdW and 0.27 (30%) in RPBE. These are too few for a pass.", "A lower arrangement may exist. A fragment that is no step's reactant has seldom had such a start.", "Of 161 random states and tops on covered faces, a search twice as long from another seed found one lower by over 0.1 eV for 29 (18%), by 1.12 eV at most, and only a higher one for 25. It found one for 1 of the 2 that had none.", "In 14 random cases with no spin in the narrower cells, VASP's r²SCAN+rVV10 gave the saddles' heights over their two ends within 0.008 eV of this program's on average (1.0% of their mean size), and 0.04 eV at worst."], "search": "The learned potential PET-MAD relaxed 62 starts, and then 32 changes to the lowest. Some were set aside, as it bonded to a spectator (2 starts). Another learned potential relaxed the lowest again. DFT relaxed 4 of the proposed structures.", "reaction": "Br(g) → Br*", "its_energy_eV": {"covered": {"rev-vdW-DF2": -3.2, "r²SCAN+rVV10": -3.22, "optB88-vdW": -3.21, "RPBE": -2.74, "range": "0.48 eV, 16% of their mean size (0.02 eV without RPBE)", "signs": "agree"}, "clean": {"rev-vdW-DF2": -3.42, "r²SCAN+rVV10": -3.46, "optB88-vdW": -3.43, "RPBE": -3.04}}, "rise_from_the_clean_face_eV": {"rev-vdW-DF2": 0.22, "r²SCAN+rVV10": 0.24, "optB88-vdW": 0.22, "RPBE": 0.3, "range": "0.08 eV, 33% of their mean size (0.02 eV without RPBE)", "signs": "agree"}, "in_rev-vdW-DF2": {"bonded": "Br to 2 Al", "bonded_on_the_clean_face": "Br to 2 Al", "bonds_to_the_slab_Å": {"Br1–Al(s)": [2.55, 2.56]}, "bader_charge_e": -0.79, "work_function_eV": {"the_layer_alone": 4.75, "with_it": 4.84}, "wavenumbers_cm-1": "54 62 145", "to_the_nearest_spectators_Å": ["Br1–I(l) 4.05", "Br1–I(l) 5.44", "Br1–I(l) 6.78"], "structure_Å": "Br1 0.00 0.00 2.15; Al(s) -1.37 -0.17 0.00; Al(s) 1.38 -0.16 0.00; I(l) 0.00 4.04 2.41; I(l) -5.43 -0.14 2.39; I(l) -5.43 4.06 2.41"}, "run_times": ["a search for a fragment's layers with the learned potential PET-MAD (102 atoms): 1,970 s on 16 vCPUs (AMD EPYC).", "anneals by molecular dynamics, and relaxations with a learned potential, and not DFT (88 atoms): 87 s on one shared H100.", "relaxations with a learned potential, and not DFT, 2 runs (88 to 89 atoms): 1 s each on one shared H100.", "rev-vdW-DF2 relaxation of a slab in our DFT code, 8 runs (88 to 89 atoms): 57 to 156 s each on 16 vCPUs (AMD EPYC, Intel Xeon).", "rev-vdW-DF2 single point on a slab in our DFT code, with a search for lower electronic states, 3 runs (88 to 89 atoms): 101 to 602 s each on 16 vCPUs (AMD EPYC, Intel Xeon).", "a search for a fragment's poses with the learned potential PET-MAD (85 atoms): 47 s on 16 vCPUs (AMD EPYC).", "a search for a fragment's poses among spectators with the learned potential PET-MAD (89 atoms): 162 s on 16 vCPUs (Intel Xeon).", "r²SCAN+rVV10 single point on a slab in our DFT code, with a search for lower electronic states, 2 runs (88 to 89 atoms): 188 to 346 s each on 16 vCPUs (AMD EPYC, Intel Xeon).", "optB88-vdW single point on a slab in our DFT code, with a search for lower electronic states, 2 runs (88 to 89 atoms): 77 to 104 s each on 16 vCPUs (AMD EPYC, Intel Xeon).", "RPBE single point on a slab in our DFT code, with a search for lower electronic states, 2 runs (88 to 89 atoms): 53 to 93 s each on 16 vCPUs (AMD EPYC, Intel Xeon).", "rev-vdW-DF2 force constants of an adsorbate by finite differences in our DFT code (89 atoms): 106 s on 16 vCPUs (Intel Xeon)."]}